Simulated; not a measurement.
{"formula": "YSc2IrO8", "space_group": "Cmmm", "property": "magnetic ground state among collinear orders", "method": {"name": "r²SCAN", "program": "The DFT code, and the DFT code for spin–orbit coupling, in r²SCAN's locally collinear form", "known_error": "On oxides and halides that come out as metals without a U in our tests, it told rightly whether a magnet has a net moment or is an antiferromagnet in 25 of 44, and gave moments to 32 of 38 that have no magnetic order. Its competing phases and elements may have used any of our builds. Put on one zero, their energies agreed within 0.13 meV per atom in nine of ten, but about one magnetic run in fifty ended in another state."}, "notes": ["The moments are spins alone, and a site's is that within a sphere whose radius is about 0.4 of its atom's shortest bond. That holds only a third to three quarters of a 4d or 5d ion's spin.", "A label such as O3 counts that element's sites, in the structure's order.", "The values with spin–orbit coupling rest on a further run, with no atom moved and the spins started along c. All the others leave it out.", "Without a U, r²SCAN can turn an insulating oxide or halide with moments into a metal.", "The magnetic orders were compared without spin–orbit coupling, which is strong on Ir, and can change which is lowest.", "r²SCAN can give a metal moments that are too large, or that the real one lacks, and can choose the wrong order."], "caution": "Some of these results are doubtful; see the notes after them.", "structure": {"cell": {"a": 6.802, "b": 6.812, "c": 6.48}, "sites": [["Y", "2a", 0, 0, 0], ["Sc", "4l", 0, 0.5, 0.2427], ["Ir", "2d", 0, 0, 0.5], ["O", "4i", 0, 0.3161, 0], ["O", "4j", 0, 0.2788, 0.5], ["O", "8o", 0.1939, 0, 0.2895]], "relaxed_in": "r²SCAN", "starting_structure": "a calculated one from the Alexandria database"}, "values": {"magnetic_order": "antiferromagnetic", "kind_of_order_is_decided_in_this_method": true, "net_moment_μB_per_formula_unit": 0.0, "site_moments_μB": {"Ir": [0.76, -0.76], "O3": [0.16, -0.16]}, "with_spin_orbit": {"sizes_of_spin_moments_μB": {"Ir": 0.66, "O": {"from": 0.0, "to": 0.15}}}, "without_it_on_the_same_k_points": {"sizes_of_spin_moments_μB": {"Ir": 0.77, "O": {"from": 0.0, "to": 0.15}}}, "list_of_orders": [{"order": "the ground state's order (spins opposed in none of the Ir–Ir pairs at 4.81 Å and all at 6.48 Å)", "energy_meV_per_magnetic_atom": -10.4}, {"order": "parallel spins", "energy_meV_per_magnetic_atom": 0}, {"order": "spins opposed in half of the Ir–Ir pairs at 4.81 Å and all at 6.48 Å", "energy_meV_per_magnetic_atom": 11.0}, {"order": "spins opposed in half of the Ir–Ir pairs at 4.81 Å and none at 6.48 Å", "energy_meV_per_magnetic_atom": 25}, {"order": "spins opposed in all of the Ir–Ir pairs at 4.81 Å and all at 6.48 Å", "energy_meV_per_magnetic_atom": 30}]}, "ground_state": {"method": "r²SCAN", "program": "The DFT code, and the DFT code for spin–orbit coupling, in r²SCAN's locally collinear form", "energy_above_hull_meV_per_atom": 111}, "notes_on_the_results": {"notes": ["By their coarse meshes of k-points, the list's energies can be several meV off.", "Spins are parallel out to 4.81 Å, and opposed in all of the Ir–Ir pairs at 6.48 Å and in none at 6.81 Å. The spins form alternating (001) layers, 6.5 Å apart.", "This is the lowest state found from seven collinear starts. The list's distances and energies, per Ir, are from rougher runs with fewer k-points, on the structure relaxed from parallel spins. With the full k-points, and relaxed only where that promised a gain, this state lies 9.7 meV per Ir below parallel spins. Relaxing this order promised next to no gain, so its structure is the one to which the parallel start relaxed. The list leaves out further states, from +37 up.", "With spin–orbit coupling, Ir's spin density can point many ways within each atom, and r²SCAN has no unique form for that. The run with it takes the locally collinear form, which follows the spin's direction at each point. The gap and Ir's spin can depend strongly on that choice, and on the code. The projected form, which is the DFT code's default and takes only the spin along one axis, tends to give narrower gaps, and the multicollinear form wider ones. None is known to be the most accurate.", "The integral of the spin density's size, whatever its direction, is 1.96 μB per formula unit with the coupling and 2.05 without it."]}}